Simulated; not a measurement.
{"material": "amorphous SiO₂/largely crystalline HfO₂ with an oxide layer of 75% Sr and 25% Lu", "family": "dipole layers between amorphous silica and largely crystalline hafnia", "design": {"dopant": "Sr", "codopant": "Lu", "share": 25}, "added_cations_1e14_per_cm2": {"Lu": 1.81, "Sr": 5.44}, "method": "Learned potentials made this structure. NEP89 quenched the two films, and PET-MAD relaxed them, and then, with every mass set to 25 u, melted the middle of the stack at 5000 K, held it at 3200 K for 4.5 ps, cooled it to 1400 K in 9 ps and then to 100 K, and relaxed it. r²SCAN at 500 eV (PAW, Γ point, dipole correction) then relaxed it for up to 12 steps, towards 0.12 eV/Å. Atoms tagged 0 stayed where the potentials put them, and those tagged 2 moved as one body. The undoped stacks' and crystalline oxides' values were calculated beforehand in the DFT code, with the same PAW files. A threshold shift is the vacuum step of a blank, which is the same stack with a layer of HfO₂, less this stack's.", "check_against_measurements": "This method missed its check: for six elements, differences between mean shifts were 0.32 V off, where 0.25 was allowed and predicting no change gives 0.44. That supports a large change's direction, and not its size. The other quantities are unchecked. No measured shift was compared for Lu. Measured with Sr alone, in other stacks: the most negative of five caps of unknown dose (Kirsch et al., Applied Physics Letters, 2008), whose shifts were 0.25 to 0.6 V in size (Sivasubramani et al., VLSI Symposium 2007).", "limits": "There is no silicon channel, gate metal or fixed charge, and the layer was put at the interface by hand. The potentials have no explicit long-range electrostatics. PET-MAD's energies favour large dipoles more than r²SCAN's do, so it probably exaggerates differences between layers. The slab's free faces can set its gap. The melt's height is fixed by an assumed volume for each oxide, which the added thickness mostly repeats.", "note": "This is one small glass. Its step scatters from glass to glass by 0.6 to 1.2 V, depending on the layer, so only the mean of many is a prediction. A state's shares are as the DFT code divides it among the atoms, and another division would give other shares.", "zero_of_the_shifts": "The blank only adds HfO₂ to HfO₂, which should shift nothing, yet its vacuum step lies 0.26 ± 0.05 V from that of the stack with no layer, for an unknown cause. So the zero of these shifts is unsure by about that much, and those from the blank were mostly more negative than the measured ones.", "threshold_shift_of_all_cells_V": {"mean": -1.041, "standard_error": 0.085, "cells": 128, "mean_from_the_stack_with_no_layer": -0.776}, "r2SCAN": {"vacuum_step_hafnia_less_silica_eV": 1.381, "slab_gap_eV": 3.919, "highest_filled_state_shares": {"Si": 0.0, "O": 0.95, "Hf": 0.05, "Sr": 0.0, "Lu": 0.0}, "lowest_empty_state_shares": {"Si": 0.27, "O": 0.67, "Hf": 0.0, "Sr": 0.05, "Lu": 0.0}, "threshold_shift_V": -1.777, "largest_force_left_eV_per_angstrom": 0.262, "dopants": {"Lu": {"effective_coordination_number": 4.91, "oxygen_bond_angstrom": 2.171, "share_of_its_oxygens_on_Si": 0.5, "share_of_its_oxygens_on_Hf": 0.6}, "Sr": {"effective_coordination_number": 4.55, "oxygen_bond_angstrom": 2.501, "share_of_its_oxygens_on_Si": 0.77, "share_of_its_oxygens_on_Hf": 0.36}}, "Si_O_Si_bridges": 39, "oxygens_on_one_Si": 18, "O_O_bonds": 0}, "structure_from_the_learned_potentials": {"cell_angstrom": [10.5, 10.5, 30.0], "elements": "Si O O Si Si Si Si O O Si Si O Si O O O O O O Si O O Si O O O O Si O Si O Si O O O O O O Si O O O Si O Si O Si Si O Si O Si Si O O Si O O O O O O O Si O Si O O O O O O O O O O Hf O O O O O O Hf Hf O Hf Hf Hf Hf O Hf O O Hf Hf Hf O O O O O O Hf Hf O O O O O O O Hf O O Hf O O O O O Hf O Hf O O O O O O O Hf O Hf O Hf Hf O O O Hf O Hf Hf Sr O Lu O Sr O O O Lu Sr O Sr O O Sr Sr O", "tags": "11100111110010101000110110011010100010101011100001110010100110110111010111121121121111111211121121112122112111212211122121112212122112112111221111111111111111111", "positions_angstrom": [[10.487, 9.559, 13.691], [4.628, 4.484, 10.581], [1.762, 8.715, 10.237], [3.596, 3.694, 6.554], [5.059, 10.08, 8.374], [8.656, 4.473, 11.676], [3.266, 5.545, 15.615], [0.083, 9.061, 12.151], [0.413, 3.113, 14.355], [1.735, 8.005, 15.83], [6.963, 6.134, 8.141], [6.933, 4.547, 8.432], [0.154, 9.059, 10.539], [4.485, 0.013, 5.163], [8.651, 4.2, 13.221], [4.47, 0.942, 7.677], [2.071, 2.351, 12.533], [0.477, 1.61, 7.821], [4.698, 9.013, 7.226], [1.615, 8.083, 7.012], [4.645, 6.049, 14.938], [10.332, 5.818, 9.233], [4.222, 6.594, 6.506], [2.866, 0.068, 11.749], [7.715, 3.48, 10.786], [10.227, 4.294, 7.163], [6.672, 10.283, 8.54], [3.195, 9.238, 10.929], [7.49, 1.408, 13.901], [5.058, 1.201, 6.16], [10.175, 4.118, 11.174], [3.952, 9.093, 5.762], [10.226, 10.428, 9.713], [4.401, 7.62, 5.226], [2.312, 8.982, 5.803], [0.42, 6.954, 6.94], [9.088, 6.396, 15.947], [8.428, 6.353, 7.438], [4.354, 3.244, 9.643], [5.656, 6.439, 7.249], [2.056, 6.56, 15.093], [4.059, 3.789, 8.101], [3.311, 1.644, 11.728], [3.267, 2.157, 10.176], [7.123, 3.214, 9.311], [4.502, 2.638, 5.71], [7.608, 0.792, 7.641], [0.862, 3.185, 7.638], [8.03, 2.126, 8.513], [8.026, 7.484, 10.655], [3.068, 8.609, 16.491], [0.728, 4.811, 10.149], [9.959, 5.845, 7.679], [2.048, 3.235, 6.537], [9.466, 8.037, 10.084], [10.395, 0.1, 8.074], [6.945, 7.084, 9.44], [1.39, 3.783, 9.064], [3.802, 5.15, 5.905], [4.319, 9.677, 9.742], [3.886, 8.032, 11.689], [8.996, 0.065, 7.212], [3.535, 5.738, 17.217], [6.435, 0.409, 14.668], [0.916, 9.347, 7.813], [1.265, 1.819, 13.851], [5.763, 2.376, 9.53], [7.283, 8.531, 11.573], [6.688, 1.162, 6.325], [1.765, 5.57, 11.065], [2.917, 7.122, 7.421], [8.289, 6.042, 11.408], [1.39, 0.947, 20.704], [1.562, 3.472, 20.16], [9.874, 9.995, 19.949], [6.723, 0.438, 24.837], [7.378, 5.598, 16.728], [7.979, 1.771, 17.664], [8.653, 6.215, 23.197], [6.402, 4.106, 20.421], [1.413, 1.06, 17.988], [9.917, 4.174, 22.455], [2.876, 4.072, 15.131], [8.463, 8.467, 16.134], [10.259, 5.973, 17.836], [6.669, 8.556, 20.687], [2.775, 1.716, 19.353], [5.041, 6.993, 20.309], [0.208, 2.548, 21.372], [5.25, 6.015, 23.706], [9.103, 7.823, 21.06], [5.652, 2.579, 21.734], [8.441, 7.331, 18.096], [3.563, 9.606, 23.665], [5.562, 10.257, 20.07], [10.341, 6.126, 21.787], [7.589, 7.793, 22.49], [3.114, 3.089, 17.822], [8.569, 4.694, 18.11], [3.725, 0.253, 20.758], [6.635, 5.016, 24.68], [6.842, 9.925, 18.522], [0.355, 7.716, 22.961], [5.483, 10.057, 23.646], [9.84, 1.033, 18.16], [6.417, 1.602, 19.916], [7.397, 2.881, 22.747], [6.123, 6.398, 21.921], [5.959, 3.245, 17.801], [3.577, 7.891, 21.348], [1.975, 2.678, 22.581], [0.789, 4.588, 16.982], [2.727, 0.75, 22.409], [6.048, 8.085, 23.817], [5.441, 1.422, 15.524], [8.357, 8.822, 19.311], [4.584, 8.459, 18.978], [6.368, 0.47, 22.029], [4.609, 4.302, 22.683], [4.397, 0.654, 18.415], [3.496, 6.746, 24.208], [2.859, 4.27, 21.595], [3.737, 5.512, 20.091], [6.103, 1.112, 17.402], [8.532, 9.472, 23.108], [9.876, 1.006, 22.552], [0.177, 6.161, 19.788], [8.888, 2.602, 24.786], [9.297, 9.713, 17.507], [1.824, 5.841, 22.174], [4.443, 1.492, 23.233], [1.576, 2.807, 16.443], [7.063, 10.144, 15.978], [8.165, 1.131, 23.667], [10.146, 2.08, 16.498], [10.164, 9.561, 21.949], [8.289, 4.258, 23.882], [9.403, 2.356, 19.788], [2.221, 1.435, 15.066], [4.09, 2.964, 20.36], [2.446, 7.874, 22.964], [1.442, 9.805, 22.713], [7.61, 3.218, 19.164], [4.489, 4.356, 18.595], [5.731, 7.64, 13.29], [0.138, 0.667, 13.574], [4.846, 7.574, 17.032], [1.154, 8.906, 14.614], [6.667, 0.476, 11.627], [5.783, 9.914, 13.623], [0.747, 7.708, 17.098], [6.692, 7.469, 15.95], [8.764, 2.828, 14.895], [2.174, 8.989, 18.851], [5.83, 6.039, 18.322], [0.863, 5.18, 13.362], [9.113, 9.068, 14.359], [7.182, 4.142, 15.49], [3.651, 6.416, 9.936], [5.148, 3.42, 14.165], [4.75, 1.884, 12.348]]}, "structure_after_r2SCAN": {"cell_angstrom": [10.5, 10.5, 30.0], "elements": "Si O O Si Si Si Si O O Si Si O Si O O O O O O Si O O Si O O O O Si O Si O Si O O O O O O Si O O O Si O Si O Si Si O Si O Si Si O O Si O O O O O O O Si O Si O O O O O O O O O O Hf O O O O O O Hf Hf O Hf Hf Hf Hf O Hf O O Hf Hf Hf O O O O O O Hf Hf O O O O O O O Hf O O Hf O O O O O Hf O Hf O O O O O O O Hf O Hf O Hf Hf O O O Hf O Hf Hf Sr O Lu O Sr O O O Lu Sr O Sr O O Sr Sr O", "tags": "11100111110010101000110110011010100010101011100001110010100110110111010111121121121111111211121121112122112111212211122121112212122112112111221111111111111111111", "positions_angstrom": [[10.498, 9.847, 13.793], [4.779, 4.664, 10.504], [1.702, 8.893, 10.395], [3.596, 3.694, 6.554], [5.059, 10.08, 8.374], [8.721, 4.581, 11.679], [3.477, 5.846, 15.534], [-0.088, 9.383, 12.228], [0.426, 3.476, 14.34], [1.769, 8.28, 15.861], [6.963, 6.134, 8.141], [6.933, 4.547, 8.432], [0.092, 9.204, 10.641], [4.485, 0.013, 5.163], [8.413, 4.231, 13.167], [4.47, 0.942, 7.677], [2.25, 2.568, 12.761], [0.477, 1.61, 7.821], [4.698, 9.013, 7.226], [1.615, 8.083, 7.012], [4.594, 6.03, 14.39], [10.317, 5.831, 9.234], [4.222, 6.594, 6.506], [2.945, 0.27, 11.791], [7.94, 3.524, 10.694], [10.227, 4.294, 7.163], [6.672, 10.283, 8.54], [3.172, 9.4, 11.003], [7.521, 1.703, 14.124], [5.058, 1.201, 6.16], [10.323, 4.362, 11.33], [3.952, 9.093, 5.762], [10.179, 10.496, 9.7], [4.401, 7.62, 5.226], [2.312, 8.982, 5.803], [0.42, 6.954, 6.94], [8.955, 6.801, 16.168], [8.428, 6.353, 7.438], [4.412, 3.376, 9.672], [5.656, 6.439, 7.249], [2.205, 6.858, 15.162], [4.059, 3.789, 8.101], [3.411, 1.836, 11.851], [3.296, 2.392, 10.314], [7.172, 3.236, 9.32], [4.502, 2.638, 5.71], [7.608, 0.792, 7.641], [0.862, 3.185, 7.638], [8.03, 2.126, 8.513], [8.002, 7.56, 10.666], [3.066, 8.944, 16.561], [0.807, 4.891, 10.124], [9.959, 5.845, 7.679], [2.048, 3.235, 6.537], [9.478, 8.108, 10.175], [10.395, 0.1, 8.074], [6.948, 7.134, 9.414], [1.39, 3.783, 9.064], [3.802, 5.15, 5.905], [4.244, 9.679, 9.706], [3.86, 8.209, 11.787], [8.996, 0.065, 7.212], [4.038, 6.167, 17.016], [6.407, 0.739, 14.845], [0.916, 9.347, 7.813], [1.292, 2.122, 14.044], [5.791, 2.448, 9.598], [7.237, 8.62, 11.556], [6.688, 1.162, 6.325], [1.964, 5.676, 10.853], [2.917, 7.122, 7.421], [8.269, 6.114, 11.375], [1.26, 1.564, 20.909], [1.443, 4.07, 20.353], [9.694, 10.621, 20.121], [6.578, 1.059, 25.027], [7.247, 5.985, 16.864], [7.894, 2.247, 17.84], [8.508, 6.836, 23.387], [6.215, 4.684, 20.471], [1.346, 1.614, 18.2], [9.772, 4.795, 22.646], [2.903, 4.355, 15.309], [8.41, 8.876, 16.326], [10.157, 6.423, 17.996], [6.537, 9.16, 20.874], [2.661, 2.337, 19.58], [4.917, 7.581, 20.521], [0.074, 3.166, 21.581], [5.105, 6.636, 23.897], [8.969, 8.435, 21.246], [5.483, 3.165, 21.964], [8.361, 7.896, 18.26], [3.418, 10.227, 23.855], [5.412, 10.838, 20.252], [10.194, 6.748, 21.981], [7.444, 8.414, 22.681], [3.059, 3.71, 18.074], [8.459, 5.208, 18.296], [3.626, 0.917, 20.958], [6.49, 5.637, 24.871], [6.668, 10.426, 18.665], [0.21, 8.337, 23.151], [5.338, 10.678, 23.837], [9.749, 1.569, 18.332], [6.312, 2.16, 20.071], [7.252, 3.502, 22.938], [6.005, 6.987, 22.112], [5.945, 3.829, 17.897], [3.497, 8.487, 21.608], [1.83, 3.299, 22.772], [0.742, 5.064, 17.172], [2.582, 1.371, 22.6], [5.903, 8.706, 24.007], [5.4, 1.803, 15.62], [8.233, 9.378, 19.484], [4.39, 9.091, 19.221], [6.223, 1.091, 22.22], [4.464, 4.923, 22.874], [4.297, 1.255, 18.57], [3.351, 7.367, 24.399], [2.718, 4.906, 21.764], [3.585, 6.117, 20.225], [6.0, 1.631, 17.547], [8.386, 10.093, 23.298], [9.73, 1.627, 22.742], [0.003, 6.716, 19.956], [8.742, 3.223, 24.976], [9.246, 10.222, 17.663], [1.678, 6.462, 22.365], [4.298, 2.113, 23.424], [1.594, 3.299, 16.649], [6.946, 10.47, 16.186], [8.02, 1.752, 23.858], [10.118, 2.604, 16.661], [10.023, 10.18, 22.138], [8.144, 4.878, 24.072], [9.328, 2.93, 19.946], [2.112, 1.773, 15.357], [3.978, 3.566, 20.586], [2.301, 8.495, 23.155], [1.296, 10.426, 22.903], [7.516, 3.716, 19.342], [4.533, 4.921, 18.847], [5.747, 7.93, 13.418], [0.218, 0.951, 13.664], [4.921, 8.251, 17.339], [1.216, 9.137, 14.59], [6.868, 0.693, 11.831], [5.841, 10.228, 13.758], [0.69, 8.099, 17.08], [6.584, 7.824, 16.051], [8.801, 3.223, 15.012], [2.015, 9.645, 18.747], [5.761, 6.72, 18.684], [1.538, 5.267, 13.226], [9.146, 9.435, 14.554], [7.232, 4.548, 15.589], [3.908, 6.671, 9.944], [5.403, 3.744, 14.086], [4.886, 2.063, 12.386]]}, "run_times": ["melt and quench of 2 cells with the learned potential PET-MAD, 64 runs (161 atoms): 2,335 to 5,266 s each on 4 vCPUs (AMD EPYC, Intel Xeon).", "r²SCAN relaxation, 128 runs (161 atoms): 110 to 1,275 s each on 16 vCPUs (AMD EPYC, Intel Xeon).", "HSE06 single point, 4 runs (161 atoms): 382 to 676 s each on 16 vCPUs (AMD EPYC)."]}